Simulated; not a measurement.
{"formula": "GaGeAsS", "space_group": "P3m1", "property": "infrared spectrum", "method": {"name": "r²SCAN+rVV10, from the harmonic vibrations at Γ and the Born charges, with the response to a field in r²SCAN", "program": "dft", "known_error": "In our tests of r²SCAN on 200 measured infrared and Raman lines of 41 crystals, half of the frequencies were within 1.6% and nine in ten within 7%, soft ones worst, but no intensity was compared with a measurement."}, "notes": ["By symmetry, the optical modes are 3A1 + 3E, seen in both Raman and infrared spectra.", "Only a few kinds of bond are examined in naming a mode's motion, so it may also stretch others.", "The lines are at their harmonic, transverse frequencies. Stability away from Γ wasn't calculated. Intensities are areas, averaged over directions and for a mole of the formula as it's written. A relative one has the largest as 100. Brackets give the direction of the field that is absorbed. Only the main shares of the kinetic energy are given.", "The remaining notes are on the crystal's structure and ground state.", "The gap in r²SCAN+rVV10 is typically 20 to 30% too narrow, by our tests."], "values": {"infrared_active_lines": 6, "strongest_line_cm-1": 279, "its_intensity_km_per_mol": 651, "total_intensity_km_per_mol": 716, "highest_polar_longitudinal_frequency_cm-1": 336, "lines": [{"frequency_cm-1": 67, "symmetry": "E (⊥ c)", "relative_intensity": 0, "raman_active": true, "kinetic_energy": "Ga 43%, As 21%, Ge 20%"}, {"frequency_cm-1": 164, "symmetry": "A1 (∥ c)", "relative_intensity": 0, "raman_active": true, "kinetic_energy": "As 38%, S 30%, Ga 26%"}, {"frequency_cm-1": 272, "symmetry": "E (⊥ c)", "relative_intensity": 0, "raman_active": true, "kinetic_energy": "Ge 41%, As 40%", "motion": "stretches Ge–As"}, {"frequency_cm-1": 279, "symmetry": "E (⊥ c)", "relative_intensity": 100, "raman_active": true, "kinetic_energy": "S 58%, Ga 24%", "motion": "stretches Ga–S"}, {"frequency_cm-1": 288, "symmetry": "A1 (∥ c)", "relative_intensity": 5, "raman_active": true, "kinetic_energy": "S 34%, Ge 33%, As 23%"}, {"frequency_cm-1": 333, "symmetry": "A1 (∥ c)", "relative_intensity": 4, "raman_active": true, "kinetic_energy": "Ga 36%, Ge 32%, S 23%"}]}, "structure": {"cell": {"a": 3.701, "c": 7.781}, "sites": [["Ga", "1a", 0, 0, 0], ["Ge", "1a", 0, 0, 0.3117], ["As", "1b", "1/3", "2/3", 0.4587], ["S", "1c", "2/3", "1/3", 0.8719]], "relaxed_in": "r²SCAN+rVV10", "starting_structure": "a calculated one from the Alexandria database"}, "ground_state": {"method": "r²SCAN+rVV10", "program": "dft", "energy_above_hull_meV_per_atom": 42, "magnetic_order": "none"}, "notes_on_the_results": {"notes": ["The Born charges, as means over directions and each element's atoms, are 2.06 for Ga, 0.91 for Ge, −0.89 for As and −2.08 for S. A line's dipole needn't follow from the mean Born charges, since their principal values run from 1.24 to 2.48 for Ga, from 0.13 to 1.29 for Ge, from −1.20 to −0.28 for As and from −2.57 to −1.10 for S."]}, "run_times": {"this_property": ["r²SCAN+rVV10 finite-difference Γ-point phonons with their ground state (4 atoms, 243 k-points): 9 s on 16 vCPUs (AMD EPYC).", "r²SCAN DFPT permittivity and Born charges with their ground state (4 atoms, 243 k-points, 1,125-point k-mesh for the density and further k-points of its own for the field's response): 82 s on 4 vCPUs (AMD EPYC).", "Together these used 7.9 vCPU-minutes."]}}